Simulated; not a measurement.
{"series": "a proton's hop in amorphous InGaZn₄O₇, towards the channel's middle, in a stack of amorphous Al₂O₃ on amorphous InGaZn₄O₇, by its depth at interface 1, amorphous InGaZn₄O₇ under amorphous Al₂O₃", "what_changes": "its depth, and with it the local bonds and strain, which differ from site to site", "about": "These values are gathered from the members' own records, and the series may have further members that aren't given here. A pair of members is compared in the methods that have both. The methods disagree on it if two put it in opposite orders, each by more than any stated margin, and it's otherwise too close to tell if one is within that margin. Signs are counted likewise. A percentage is null where the mean size is within the margin. Agreement between methods doesn't show that they're right.", "quantities": [{"quantity": "the barrier from the start, in eV", "methods_and_checks": ["Plane-wave PAW DFT, with waves that fade out about a cutoff of 510 eV and end at 561, the one k-point (¼, ¼, ¼) and 0.01 eV of Gaussian smearing. A learned potential proposed each route, and r²SCAN and HSE06 each relaxed its ends and its elastic band, unless a member's note says otherwise. The other hybrids are single points on HSE06's path, and the other functionals on r²SCAN's. Each member has its own lowest route, so the partner atoms can differ, as well as what the series changes. A route has a start and an end. Each is this route's own local minimum, with the reactants or the products side by side, and their lowest form can lie well under it. Against 10 measured activation energies of H₂'s reaction with dangling bonds and of the H's loss, with zero-point terms, HSE06 was 0.35 eV off on average (16% of their size). That missed our marks, but beat predicting no change between like cases. The others' mean misses were: HISS 0.36 eV (17%), r²SCAN 0.39 eV (18%). At the Si and Ge of a channel, its barriers counted from H₂ in the gas were on average 0.33 eV too low (21%), and its energies to free an H atom 0.48 eV too high (18%). Some of the measured barriers count from H₂ dissolved in the oxide, which could move that first error by 0.1 eV (6%) either way. Those are all in Si, SiGe, SiC or SiO₂, and no other material's, passivant's or step's energy was checked."], "members": [{"member": "at a depth of -0.2 Å (O215, which was bonded to two Zn, one Al and one Ga)", "note": "In r²SCAN another route's start, with the reactants placed otherwise, lies 0.28 eV under this one's, so the barrier from there is that much higher.", "HSE06": 0.95, "HISS": 1.1, "r²SCAN": 0.87}, {"member": "at a depth of 2.2 Å (O123, which was bonded to four Zn)", "note": "The two paths differ in whether Zn53–O119 and Zn53–O255 change, so some of the functionals' spread may come from that.", "HSE06": 0.15, "HISS": 0.25, "r²SCAN": 0.1}, {"member": "at a depth of 3.7 Å (O219, which was bonded to three Zn and one In)", "note": "In r²SCAN another route's start, with the reactants placed otherwise, lies 0.35 eV under this one's, so the barrier from there is that much higher.", "HSE06": 0.24, "HISS": 0.26, "r²SCAN": 0.25}, {"member": "at a depth of 6.4 Å (O90, which was bonded to two Zn, one Ga and one In)", "note": "In r²SCAN another route's end, with the products placed otherwise, lies 0.19 eV under this one's, so the barrier from there is that much higher. The two paths differ in whether In14–O81 changes, so some of the functionals' spread may come from that.", "HSE06": 0.56, "HISS": 0.6, "r²SCAN": 0.55}], "agreement": {"margin": 0.05, "all methods": {"on_each_member's_sign": {"agree": 4, "disagree": 0}, "on_each_pair's_order": {"agree": 5, "disagree": 0, "too_close_to_tell": 1}}, "HISS against HSE06": {"on_each_member's_sign": {"agree": 4, "disagree": 0}, "on_each_pair's_order": {"agree": 5, "disagree": 0, "too_close_to_tell": 1}, "mean_difference": 0.0775, "mean_absolute_difference_as_percent_of_the_mean_size": 16.3, "mean_absolute_difference_in_changes_between_members_as_percent_of_their_mean_size": 16.5}, "r²SCAN against HSE06": {"on_each_member's_sign": {"agree": 4, "disagree": 0}, "on_each_pair's_order": {"agree": 6, "disagree": 0}, "mean_difference": -0.0325, "mean_absolute_difference_as_percent_of_the_mean_size": 7.9, "mean_absolute_difference_in_changes_between_members_as_percent_of_their_mean_size": 11.4}}}, {"quantity": "the reverse barrier, in eV", "methods_and_checks": ["Plane-wave PAW DFT, with waves that fade out about a cutoff of 510 eV and end at 561, the one k-point (¼, ¼, ¼) and 0.01 eV of Gaussian smearing. A learned potential proposed each route, and r²SCAN and HSE06 each relaxed its ends and its elastic band, unless a member's note says otherwise. The other hybrids are single points on HSE06's path, and the other functionals on r²SCAN's. Each member has its own lowest route, so the partner atoms can differ, as well as what the series changes. A route has a start and an end. Each is this route's own local minimum, with the reactants or the products side by side, and their lowest form can lie well under it. Against 10 measured activation energies of H₂'s reaction with dangling bonds and of the H's loss, with zero-point terms, HSE06 was 0.35 eV off on average (16% of their size). That missed our marks, but beat predicting no change between like cases. The others' mean misses were: HISS 0.36 eV (17%), r²SCAN 0.39 eV (18%). At the Si and Ge of a channel, its barriers counted from H₂ in the gas were on average 0.33 eV too low (21%), and its energies to free an H atom 0.48 eV too high (18%). Some of the measured barriers count from H₂ dissolved in the oxide, which could move that first error by 0.1 eV (6%) either way. Those are all in Si, SiGe, SiC or SiO₂, and no other material's, passivant's or step's energy was checked."], "members": [{"member": "at a depth of -0.2 Å (O215, which was bonded to two Zn, one Al and one Ga)", "note": "In r²SCAN another route's start, with the reactants placed otherwise, lies 0.28 eV under this one's, so the barrier from there is that much higher.", "HSE06": 1.29, "HISS": 1.38, "r²SCAN": 1.24}, {"member": "at a depth of 2.2 Å (O123, which was bonded to four Zn)", "note": "The two paths differ in whether Zn53–O119 and Zn53–O255 change, so some of the functionals' spread may come from that.", "HSE06": 0.94, "HISS": 1.12, "r²SCAN": 0.82}, {"member": "at a depth of 3.7 Å (O219, which was bonded to three Zn and one In)", "note": "In r²SCAN another route's start, with the reactants placed otherwise, lies 0.35 eV under this one's, so the barrier from there is that much higher.", "HSE06": 0.16, "HISS": 0.22, "r²SCAN": 0.12}, {"member": "at a depth of 6.4 Å (O90, which was bonded to two Zn, one Ga and one In)", "note": "In r²SCAN another route's end, with the products placed otherwise, lies 0.19 eV under this one's, so the barrier from there is that much higher. The two paths differ in whether In14–O81 changes, so some of the functionals' spread may come from that.", "HSE06": 0.39, "HISS": 0.38, "r²SCAN": 0.48}], "agreement": {"margin": 0.05, "all methods": {"on_each_member's_sign": {"agree": 4, "disagree": 0}, "on_each_pair's_order": {"agree": 6, "disagree": 0}}, "HISS against HSE06": {"on_each_member's_sign": {"agree": 4, "disagree": 0}, "on_each_pair's_order": {"agree": 6, "disagree": 0}, "mean_difference": 0.08, "mean_absolute_difference_as_percent_of_the_mean_size": 12.2, "mean_absolute_difference_in_changes_between_members_as_percent_of_their_mean_size": 15.2}, "r²SCAN against HSE06": {"on_each_member's_sign": {"agree": 4, "disagree": 0}, "on_each_pair's_order": {"agree": 6, "disagree": 0}, "mean_difference": -0.03, "mean_absolute_difference_as_percent_of_the_mean_size": 10.8, "mean_absolute_difference_in_changes_between_members_as_percent_of_their_mean_size": 16.2}}}, {"quantity": "the reaction energy, in eV", "methods_and_checks": ["Plane-wave PAW DFT, with waves that fade out about a cutoff of 510 eV and end at 561, the one k-point (¼, ¼, ¼) and 0.01 eV of Gaussian smearing. A learned potential proposed each route, and r²SCAN and HSE06 each relaxed its ends and its elastic band, unless a member's note says otherwise. The other hybrids are single points on HSE06's path, and the other functionals on r²SCAN's. Each member has its own lowest route, so the partner atoms can differ, as well as what the series changes. A route has a start and an end. Each is this route's own local minimum, with the reactants or the products side by side, and their lowest form can lie well under it. Against 10 measured activation energies of H₂'s reaction with dangling bonds and of the H's loss, with zero-point terms, HSE06 was 0.35 eV off on average (16% of their size). That missed our marks, but beat predicting no change between like cases. The others' mean misses were: HISS 0.36 eV (17%), r²SCAN 0.39 eV (18%). At the Si and Ge of a channel, its barriers counted from H₂ in the gas were on average 0.33 eV too low (21%), and its energies to free an H atom 0.48 eV too high (18%). Some of the measured barriers count from H₂ dissolved in the oxide, which could move that first error by 0.1 eV (6%) either way. Those are all in Si, SiGe, SiC or SiO₂, and no other material's, passivant's or step's energy was checked."], "members": [{"member": "at a depth of -0.2 Å (O215, which was bonded to two Zn, one Al and one Ga)", "note": "In r²SCAN another route's start, with the reactants placed otherwise, lies 0.28 eV under this one's, so the barrier from there is that much higher.", "HSE06": -0.33, "HISS": -0.28, "r²SCAN": -0.38}, {"member": "at a depth of 2.2 Å (O123, which was bonded to four Zn)", "note": "The two paths differ in whether Zn53–O119 and Zn53–O255 change, so some of the functionals' spread may come from that.", "HSE06": -0.79, "HISS": -0.87, "r²SCAN": -0.72}, {"member": "at a depth of 3.7 Å (O219, which was bonded to three Zn and one In)", "note": "In r²SCAN another route's start, with the reactants placed otherwise, lies 0.35 eV under this one's, so the barrier from there is that much higher.", "HSE06": 0.08, "HISS": 0.04, "r²SCAN": 0.13}, {"member": "at a depth of 6.4 Å (O90, which was bonded to two Zn, one Ga and one In)", "note": "In r²SCAN another route's end, with the products placed otherwise, lies 0.19 eV under this one's, so the barrier from there is that much higher. The two paths differ in whether In14–O81 changes, so some of the functionals' spread may come from that.", "HSE06": 0.17, "HISS": 0.22, "r²SCAN": 0.07}], "agreement": {"margin": 0.05, "all methods": {"on_each_member's_sign": {"agree": 3, "disagree": 0, "too_close_to_tell": 1}, "on_each_pair's_order": {"agree": 5, "disagree": 1}}, "HISS against HSE06": {"on_each_member's_sign": {"agree": 3, "disagree": 0, "too_close_to_tell": 1}, "on_each_pair's_order": {"agree": 6, "disagree": 0}, "mean_difference": -0.005, "mean_absolute_difference_as_percent_of_the_mean_size": 16.1, "mean_absolute_difference_in_changes_between_members_as_percent_of_their_mean_size": 14.6}, "r²SCAN against HSE06": {"on_each_member's_sign": {"agree": 4, "disagree": 0}, "on_each_pair's_order": {"agree": 5, "disagree": 1}, "mean_difference": -0.0075, "mean_absolute_difference_as_percent_of_the_mean_size": 19.7, "mean_absolute_difference_in_changes_between_members_as_percent_of_their_mean_size": 18.5}}}]}